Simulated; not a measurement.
{"fragment": "CHCCHCHC", "formula": "C5H3", "face": "tetragonal MoSi₂(110)", "about": "Part of a network of reactions for the thermal atomic layer deposition of MoSi2 on itself. The slab was cut from the crystal at rev-vdW-DF2's lattice (a = 3.215, c = 7.867 Å), and is 6.8 Å thick, with its lowest 50% of atoms held and Mo and Si outermost. In rev-vdW-DF2 its surface energy is 8% above that of the lowest face that was tried, (112), at chemical potentials midway between those of the film's equilibria with its two neighbouring solids. In rev-vdW-DF2's tests of this slab with Cl, CO and an adatom, a finer k-mesh than the energies' moved an energy of adsorption by up to 0.005 eV (0.2%), a wider cell (where the site was the same) by 0.007 eV (0.3%), and more held layers by 0.04 eV (2.1%), where the percentages are of those energies' mean size. The film is taken to be this form of the crystal, though it may grow in another, or be amorphous.", "method": "Plane-wave PAW DFT. rev-vdW-DF2 made the structures and vibrations, from starts that learned potentials proposed, and r²SCAN+rVV10, optB88-vdW and RPBE are single points on those structures. optB88-vdW is close kin to rev-vdW-DF2, so their agreement shows little, and RPBE has no dispersion, so it binds large fragments too weakly. A star marks what is adsorbed. Each fragment is alone in its cell on a clean face, where a film that grows is crowded and rough. Energies are electronic, with no zero-point energy unless they say so. The slab is Mo28Si56, with its lowest 42 atoms held, in a cell of 1.25 nm² by 25 Å, with a dipole correction. Its k-mesh is 2×2 shifted for structures and 3×3 for energies, which are extrapolated from a Gaussian smearing of 0.2 eV. Each energy had a search for lower electronic states. rev-vdW-DF2's also tested for a magnet, and the other methods have spin only where it found one. Free molecules and solids were relaxed in rev-vdW-DF2 too, in cells and meshes of their own, and each method has one cutoff for them and the slab. Atoms count as bonded within 1.22 times the sum of their covalent radii plus 0.1 Å, and hollows of different stacking aren't told apart. Wavenumbers are with the slab held still, so by the reduced mass the stretch of a bond to one of its atoms is too low, by up to about half where that atom is much the lighter.", "search": "The learned potential PET-MAD relaxed 112 starts, which were made by docking it at random sites. It then tried 96 changes to the lowest. Another learned potential relaxed 144 more starts. DFT relaxed 5 of the proposed structures.", "known_errors": ["Against 9 binding energies of H, O and small molecules on Ru, Rh and Ir, derived from measurements, the mean absolute error was 0.33 eV (29% of the mean size) in rev-vdW-DF2, 0.49 (43%) in r²SCAN+rVV10, 0.33 (29%) in optB88-vdW and 0.29 (25%) in RPBE. In rev-vdW-DF2, all of them were too strong. RPBE's error is mostly that of NH₃ and two alkanes, which it binds too weakly or not at all. In rev-vdW-DF2, 7 differences between them of over 0.2 eV (0.61 on average) were 25% off, and 100% had the right sign. So rev-vdW-DF2 missed our pass mark (0.2 eV and 25%, with differences under 50% off and 85% right in sign). Trends between faces are barely tested. No measured case had a halogen, a precursor or a large ligand, or was on Mo or a compound.", "A random 75 early fragments were searched again, about three times as hard and from another seed. In rev-vdW-DF2 that found a state over 0.1 eV lower (3% of a mean formation energy) in 6 of them, by at most 0.8 eV. The larger ones among them had had about 50 to 65 starts on PET-MAD, where later ones have 112."], "first_starts_that_became_something_else_on_PET-MAD": {"cyclo[CCHCCHCH]*": 5, "cyclo[CCH(CCH)CH]*": 2, "CHCCHCCH*": 1, "CCHCHCHC*": 1, "others": 1}, "formation_energy_eV": {"reaction": "5 CH4(g) → CHCCHCHC* + 8.5 H2(g)", "rev-vdW-DF2": 5.02, "r²SCAN+rVV10": 5.66, "optB88-vdW": 5.09, "RPBE": 6.83, "range": "1.81 eV, 32% of their mean size (0.64 eV without RPBE)", "signs": "agree"}, "in_rev-vdW-DF2": {"bonded": "C to 2 Mo and 2 Si; C to 1 Mo (×2); C to 1 Mo and 1 Si (×2)", "bonds_to_the_slab_Å": {"C1–Si(s)": [1.84, 1.88], "C1–Mo(s)": [2.32, 2.64], "C2–Mo(s)": [2.34], "C4–Mo(s)": [2.4], "C6–Si(s)": [1.86], "C6–Mo(s)": [2.4], "C7–Si(s)": [1.91], "C7–Mo(s)": [2.26]}, "own_bonds_Å": {"C1–C2": 1.45, "C2–H3": 1.09, "C2–C4": 1.43, "C4–H5": 1.1, "C4–C6": 1.42, "C6–C7": 1.49, "C7–H8": 1.1}, "bader_charge_e": -3.42, "bader_charges_e": {"C1": -1.62, "C2": -0.09, "H3": 0.04, "C4": -0.09, "H5": 0.04, "C6": -0.81, "C7": -0.93, "H8": 0.04}, "work_function_eV": {"clean": 4.45, "with_it": 4.3}, "d_band_centre_of_the_bonded_atoms_when_clean_eV": -0.11, "largest_move_of_a_slab_atom_Å": 0.29, "wavenumbers_cm-1": "219 240 317 366 375 436 469 501 571 611 649 751 825 906 955 1049 1054 1191 1255 1360 1400 2964 3004 3033", "poses_and_their_eV_above_it_on_the_structures_mesh": [["C to 2 Mo and 2 Si; C to 1 Mo (×2); C to 1 Mo and 1 Si (×2)", 0.0], ["C to 1 Mo and 2 Si; C to 1 Mo and 1 Si (×2)", 0.0], ["C to 2 Mo and 2 Si; C to 1 Mo and 1 Si (×2)", 0.14], ["C to 2 Mo and 2 Si; C to 1 Mo and 1 Si; C to 1 Mo and 2 Si", 0.47], ["C to 2 Mo and 2 Si; C to 1 Mo (×2)", 0.71]], "structure_Å": "C1 0.00 0.00 0.95; C2 0.98 0.17 2.01; H3 1.22 -0.71 2.62; C4 1.77 1.32 2.26; H5 2.54 1.20 3.04; C6 1.84 2.51 1.49; C7 2.96 3.49 1.48; H8 3.53 3.68 2.41; Si(s) -0.71 1.38 -0.04; Si(s) 0.24 -1.57 -0.05; Mo(s) -2.28 -0.84 -0.07; Mo(s) 1.99 0.68 -0.04; Si(s) 0.98 3.27 0.02; Si(s) 3.82 2.61 0.03; Mo(s) 2.85 5.16 -0.04"}, "run_times": ["a search for a fragment's poses with the learned potential PET-MAD (92 atoms): 1,002 s on 16 vCPUs (Intel Xeon).", "relaxations with a learned potential, and not DFT (92 atoms): 27 s on one shared H100.", "rev-vdW-DF2 relaxation of a slab, 6 runs (84 to 92 atoms): 23 to 127 s each on 16 vCPUs (AMD EPYC, Intel Xeon).", "rev-vdW-DF2 single point on a slab, with a search for lower electronic states, 4 runs (84 to 92 atoms): 23 to 459 s each on 16 vCPUs (AMD EPYC).", "r²SCAN+rVV10 single point on a slab, with a search for lower electronic states, 2 runs (84 to 92 atoms): 89 to 225 s each on 16 vCPUs (AMD EPYC, Intel Xeon).", "optB88-vdW single point on a slab, with a search for lower electronic states, 2 runs (84 to 92 atoms): 34 to 51 s each on 16 vCPUs (AMD EPYC).", "RPBE single point on a slab, with a search for lower electronic states, 2 runs (84 to 92 atoms): 36 to 37 s each on 16 vCPUs (AMD EPYC).", "rev-vdW-DF2 force constants of an adsorbate by finite differences in the DFT code, 2 runs (92 atoms): 586 to 987 s each on 16 vCPUs (Intel Xeon)."]}